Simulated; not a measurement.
{"formula": "K2TiTeO6", "space_group": "R3", "property": "relaxed structure and formation energy", "method": {"name": "r²SCAN", "program": "dft", "known_error": "On oxides and halides in our tests, it missed measured formation enthalpies by 0.07 eV per atom and volumes by 1% on average. Its competing phases and elements may have used any of our builds. Put on one zero, their energies agreed within 0.13 meV per atom in nine of ten, but about one magnetic run in fifty ended in another state."}, "notes": ["A learned potential took the relaxation's first steps, and DFT finished it. No distortion of lower symmetry was looked for, except any that an order of spins or orbitals brings, so the crystal may be unstable against one.", "The values with spin–orbit coupling rest on a further run, with no atom moved. All the others leave it out.", "The hull is built from a list of measured and predicted phases of these elements, in the same method. Most of those were relaxed by a learned potential and then loosely by DFT, which in a few left the potential's cell as it was.", "In our tests the cohesive energies of 22 transition metals missed by 0.4 eV per atom on average, and a compound carries its elements' errors in proportion.", "A label such as K1 counts that element's sites, in the structure's order.", "Our list of phases has no other structure of this formula, so none was compared.", "The gap in r²SCAN is typically 20 to 30% too narrow, by our tests."], "values": {"formation_energy_eV_per_atom": -2.117, "energy_above_hull_meV_per_atom": 0, "cohesive_energy_eV_per_atom": 4.69, "band_gap_eV": 2.95, "gap_is_direct": false, "least_direct_gap_eV": 2.97, "density_g_per_cm3": 3.94, "volume_Å3_per_atom": 14.73, "magnetic_order": "none", "formation_energy_with_spin_orbit_eV_per_atom": -2.11, "band_gap_with_spin_orbit_eV": 2.95, "least_direct_gap_with_spin_orbit_eV": 2.97, "dimensions_of_bonding": 3, "is_polar": true, "nearest_neighbours_Å": {"Te–O": 1.92, "Ti–O": 1.95, "K–O": 2.57}, "neighbours": {"K1": "6 O (3 at 2.57 and 3 at 2.88 Å) [3 more O at 3.45 Å]", "K2": "6 O (3 at 2.60 and 3 at 2.83 Å) [3 more O at 3.50 Å]", "Ti": "6 O (3 at 1.95 and 3 at 2.02 Å)", "Te": "6 O (3 at 1.92 and 3 at 1.96 Å) [TeO₆ octahedron, angles 78 to 104°]", "O1": "1 Te at 1.92 Å, 1 Ti at 2.02 Å (Te–O–Ti 102°) and 2 K at 2.57 and 2.83 Å", "O2": "1 Ti at 1.95 Å, 1 Te at 1.96 Å (Ti–O–Te 104°) and 2 K at 2.60 and 2.88 Å"}, "shortest_distances_of_other_pairs_Å": {"K–K": 3.21, "K–Ti": 3.55}, "lowest_mixture_of_other_formulas": [{"formula": "K2TeO4", "space_group": "C2/c", "share_of_atoms": 0.538, "formation_energy_eV_per_atom": -1.558, "structure_is_from": "our own calculations"}, {"formula": "K2Ti6O13", "space_group": "C2/m", "share_of_atoms": 0.323, "formation_energy_eV_per_atom": -3.199, "structure_is_from": "the Materials Project"}, {"formula": "K2TiTe3O12", "space_group": "R-3m", "share_of_atoms": 0.139, "formation_energy_eV_per_atom": -1.686, "structure_is_from": "the Materials Project"}], "energy_above_that_mixture_meV_per_atom": -10}, "structure": {"cell": {"a": 5.314, "c": 18.07}, "sites": [["K", "3a", 0, 0, 0], ["K", "3a", 0, 0, 0.2816], ["Ti", "3a", 0, 0, 0.4779], ["Te", "3a", 0, 0, 0.8022], ["O", "9b", -0.0003, 0.407, 0.0771], ["O", "9b", 0.074, 0.7296, 0.5334]], "relaxed_in": "r²SCAN", "before_relaxation": {"source": "a calculated one, made by putting other elements into a structure from the Materials Project or the Crystallography Open Database and relaxing it with the learned potential PET-OMat", "space_group": "R3", "cell": {"a": 5.393, "c": 18.307}, "sites": [["K", "3a", 0, 0, 0], ["K", "3a", 0, 0, 0.2757], ["Ti", "3a", 0, 0, 0.4744], ["Te", "3a", 0, 0, 0.8], ["O", "9b", 0.0005, 0.412, 0.0742], ["O", "9b", 0.0807, 0.7385, 0.5315]]}}, "notes_on_the_results": {"notes": ["Through its 6 O, Ti shares edges with 3 Te. Through its 6 O, Te shares edges with 3 Ti. That count leaves out K.", "The formation energy is relative to bcc K, ω-Ti (lower in r²SCAN than its usual form), trigonal Te and O₂ molecules.", "The relaxed crystal is itself among the listed phases, one from our own calculations.", "No moments survive from a start with parallel spins.", "The band gap is indirect, from the zone-boundary point k = (0, 0.5, 1) to Γ. The least direct gap lies at Γ. Here k is in the reciprocal axes of the conventional cell."]}, "run_times": {"relaxation_and_ground_state": ["The learned potential PET-MAD, first guess at the structure, which DFT may not use (10 atoms): 10 s on 4 vCPUs (Intel Xeon).", "r²SCAN single point, 3 runs (10 atoms): from 6 s (245 k-points) to 11 s (81 k-points, spin-polarised) on 4 vCPUs, summing to 24 s.", "r²SCAN relaxation (10 atoms, 81 k-points, 6 steps): 22 s on 4 vCPUs (AMD EPYC 7R43).", "r²SCAN single point with band energies, 2 runs (10 atoms, 81 k-points): 8 s (bands at 43 k-points) and 10 s (bands at 89 k-points) on 4 vCPUs (Intel Xeon 6975P-C).", "r²SCAN+SOC single point with band energies (10 atoms, 50 k-points, bands at 10 k-points): 12 s on 4 vCPUs (AMD EPYC 9R45).", "Together these used 5.7 vCPU-minutes."]}}